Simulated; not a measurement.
{"film": "densified amorphous SiO₂", "guest": "Mg", "method": "Plane-wave PAW DFT in our DFT code, at Γ, in fixed periodic cells with one added atom of the guest. Many starts were proposed by a learned potential, and r²SCAN found every structure here, with a cutoff of 330 eV, coarse grids and a held total spin. Energies are single points at those structures, with a free spin and the program's search for lower electronic states, in r²SCAN, r²SCAN+rVV10 and PBEsol at 570 eV, and in HSE06 and DD-PBE0 at 510 eV. (The cutoffs are smooth, and the program's warnings quote their upper ends, 10% higher.) Another method may prefer another site, spin or path than r²SCAN's. DD-PBE0 is PBE0 with 1/ε∞ of exact exchange, here 0.43. A full shell with a wide gap was tested for a magnetic state only in r²SCAN. There is no spin–orbit coupling, and no thermal or zero-point term. A cell's highest filled and lowest empty Kohn–Sham levels are given where they lie at the guest, shifted for its images, which can put them outside the gap.", "cells": "The film is modelled by 5 periodic cells, with no surface, which were chosen from 12 for a low energy and a wide gap. Each was built from chosen groups, with no dangling bond, by Wooten, Winer and Weaire's bond switching on our own rough springs, at a chosen 2.7 g/cm³, so its chemistry is assumed, and a deposited film has more defects. The learned potential PET-MAD-S 1.6 then relaxed each, with or without a brief anneal, and kept whichever of 40 or more local disturbances lowered it, and r²SCAN+rVV10 relaxed it to zero stress. This record uses 2 of them.", "check_against_measurements": "We found no measured energy of solution or charge level to check these against. Ten ions' bonds in silica, two silicate glasses and As₂Se₃ were a mean of 3.7% from those in X-ray absorption, and mostly too long, which missed our mark of 3%. The measured ions have compensating charges nearby, which these lack, and six are in a glass of another composition.", "known_errors": "Cells scatter by a median 0.14 eV, and in 10 trials another seed's first search moved the stablest energy by a mean of 0.15 eV (each about 6% of a typical one), and at worst by 0.65 eV. In cells four times as large, 9 energies at charge +1 moved by a mean of 0.02 eV (about 1%), 16 at +2 by 0.10 eV (2%), and 10 at higher charges by 0.25 eV (5%), and at worst by 0.53 eV. About a tenth of charged sites have a potential that is centred away from the guest, and can be further off. VASP's r²SCAN, at the same structures, differed from 21 energies of solution by a mean of 0.04 eV (1.5%). A search twice as hard found a site over 0.1 eV lower for 16 of 81 charges, and ended that much higher for 3. Real films have rarer and deeper sites, and other defects, than a few small cells do, and their density may differ.", "film_alone": {"atoms_in_a_cell": {"Si": 40, "O": 80}, "density_g_per_cm3": 2.57, "r²SCAN_permittivity_at_Γ_as_a_median_of_three_cells": {"static": 4.32, "optical": 2.33}, "gap_at_Γ_eV": {"r²SCAN": 6.37, "r²SCAN+rVV10": 6.26, "PBEsol": 5.62, "HSE06": 7.54, "DD-PBE0": 10.23}}, "definitions": "An energy of solution is that of moving one atom from its own crystal (hcp Mg, relaxed in each semilocal method on a dense mesh), or from the vacuum, to the lowest site found in a cell. Any electrons go to or from the middle of that method's gap. A real contact sets another Fermi level, and each eV higher adds the charge × 1 eV, so a negative energy needn't mean that the metal dissolves. A charge is the whole cell's, and needn't be the guest's oxidation state. Its images are corrected by Kumagai and Oba's scheme. Charges from 0 to +2 were tried. A learned potential relaxed over 100 starts in a cell, in its voids and its bonds, and at each charge r²SCAN relaxed the lowest few and some others. The guest replaces no atom, so a slow reaction with the film could end lower. A charge has values only if r²SCAN leaves no loose electron, hole or spin in the film in at least half of the cells, though the film's own bonds may take up or give a pair of electrons. A level under 0 or over the gap lies in a band. Two of the film's atoms count as bonded up to 0.33 Å over their covalent radii's sum, unless both are Si, Ge, B or P and they share two or more N, O or C neighbours. A bond is listed as broken or made only if their distance also changes by over 0.5 Å, and a metal's contacts with metals, Si or Ge aren't listed.", "stablest_charge_at_mid-gap": {"r²SCAN": "+2", "r²SCAN+rVV10": "+2", "PBEsol": "+2", "HSE06": "+2", "DD-PBE0": "+2"}, "its_mean_energy_of_solution_eV": {"from_its_crystal": {"r²SCAN": -0.57, "r²SCAN+rVV10": -0.77, "PBEsol": -0.55}, "from_the_free_atom": {"r²SCAN": -2.28, "r²SCAN+rVV10": -2.59, "PBEsol": -2.26, "HSE06": -2.43, "DD-PBE0": -3.07}}, "mean_charge_levels_over_the_valence_edge_eV": {"r²SCAN": {"+2/0": 3.67}, "r²SCAN+rVV10": {"+2/0": 3.65}, "PBEsol": {"+2/0": 3.32}, "HSE06": {"+2/0": 4.51}, "DD-PBE0": {"+2/0": 6.15}}, "methods_agree_on": {"the_stablest_charge": true, "the_sign_from_its_crystal": true, "the_sign_from_the_free_atom": true}, "by_charge": {"0": {"mean_from_its_crystal_eV": {"r²SCAN": 0.39, "r²SCAN+rVV10": 0.27, "PBEsol": 0.47}, "mean_from_the_free_atom_eV": {"r²SCAN": -1.32, "r²SCAN+rVV10": -1.55, "PBEsol": -1.24, "HSE06": -0.94, "DD-PBE0": -1.01}, "r²SCAN_lowest_sites": {"cell 1": {"from_its_crystal_eV": 0.29, "film's_bonds_changed": {"broken": {"Si–O": 1}}, "neighbours_Å": "O 1.87, O 2.06, O 2.22, Si 2.54", "guest's_Bader_charge_e": 1.7, "cell's_moment_μB": 0, "highest_filled_level": {"over_the_film's_valence_edge_eV": 2.5, "share_on_the_guest": 0.18}, "atoms_within_3.6_Å_of_the_guest_xyz": "O -0.28 0.37 -1.81; O -1.95 0.47 0.46; O 1.09 1.71 0.90; Si 2.27 -1.08 0.30; O -1.03 -0.66 2.46; O -0.91 2.79 -0.29; Si 0.86 -0.01 -2.83; Si -2.29 2.04 0.02; Si -2.47 -0.38 1.79; Si 0.64 3.07 0.08; O 2.86 -0.15 1.60; Si 2.49 1.40 1.78; O 1.38 -1.57 -2.68; O -1.11 -3.37 0.47; O 2.13 1.01 -2.71"}, "cell 2": {"from_its_crystal_eV": 0.48, "film's_bonds_changed": {"broken": {"Si–O": 1}}, "neighbours_Å": "O 1.83, O 2.08, O 2.26, Si 2.53", "guest's_Bader_charge_e": 1.7, "cell's_moment_μB": 0, "highest_filled_level": {"over_the_film's_valence_edge_eV": 2.39, "share_on_the_guest": 0.2}, "atoms_within_3.6_Å_of_the_guest_xyz": "O 1.22 -0.58 -1.25; O -1.67 -0.10 -1.24; O -1.94 -0.09 1.14; Si 0.55 2.28 0.95; Si -2.94 0.05 -0.18; Si 2.56 -0.06 -1.88; Si -1.64 -0.14 2.77; Si -1.47 -0.19 -2.87; O 1.77 -1.92 1.93; O -1.04 2.85 1.22; O -0.38 -1.09 3.05; O -0.23 0.66 -3.41"}}}, "+1": {"mean_from_its_crystal_eV": {"r²SCAN": 0.53, "r²SCAN+rVV10": 0.37, "PBEsol": 0.67}, "mean_from_the_free_atom_eV": {"r²SCAN": -1.18, "r²SCAN+rVV10": -1.45, "PBEsol": -1.04, "HSE06": -0.95, "DD-PBE0": -1.27}, "r²SCAN_lowest_sites": {"cell 1": {"from_its_crystal_eV": 0.55, "charge_correction_in_that_eV": 0.42, "film's_bonds_changed": "none", "neighbours_Å": "O 1.96, O 2.09, O 2.20, O 2.21, O 2.26, O 2.52", "guest's_Bader_charge_e": 1.79, "cell's_moment_μB": 1.0, "guest's_Hirshfeld_moment_μB": 0.01, "atoms_within_3.6_Å_of_the_guest_xyz": "O -1.93 -0.03 0.35; O -0.30 0.91 1.85; O 0.70 -1.52 -1.43; O 2.03 -0.72 0.49; O 1.56 1.57 -0.43; O -0.81 -1.67 1.71; Si -1.55 -0.23 2.24; Si 1.90 -2.09 -0.42; Si 2.86 0.64 -0.02; O -2.01 1.51 -2.01; Si -3.19 -0.66 -0.45; Si 1.05 3.18 -0.36; Si 0.20 2.38 2.41; O -2.65 -1.44 -1.75; O 0.48 3.32 1.13; O -0.12 3.27 -1.45"}, "cell 2": {"from_its_crystal_eV": 0.51, "charge_correction_in_that_eV": 0.39, "film's_bonds_changed": {"broken": {"Si–O": 1}}, "neighbours_Å": "O 1.81, O 2.11, O 2.12, O 2.15, O 2.24, O 2.53", "guest's_Bader_charge_e": 1.78, "cell's_moment_μB": 1.0, "guest's_Hirshfeld_moment_μB": 0.01, "highest_filled_level": {"over_the_film's_valence_edge_eV": 2.08, "share_on_the_guest": 0.0}, "lowest_empty_level": {"over_the_film's_valence_edge_eV": 4.75, "share_on_the_guest": 0.01}, "atoms_within_3.6_Å_of_the_guest_xyz": "O 0.74 0.11 1.65; O -1.65 0.75 -1.08; O 0.81 -1.57 -1.18; O 1.84 0.62 -0.93; O -1.77 -1.32 0.34; O -0.78 2.31 0.68; Si 2.17 -0.81 -1.67; Si -2.75 -0.43 -0.68; Si -1.72 2.38 -0.63; Si 1.54 -0.29 2.94; Si 2.90 1.66 -0.20; Si -1.73 -2.97 0.45; Si 0.41 -3.08 -1.70"}}}, "+2": {"mean_from_its_crystal_eV": {"r²SCAN": -0.57, "r²SCAN+rVV10": -0.77, "PBEsol": -0.55}, "mean_from_the_free_atom_eV": {"r²SCAN": -2.28, "r²SCAN+rVV10": -2.59, "PBEsol": -2.26, "HSE06": -2.43, "DD-PBE0": -3.07}, "r²SCAN_lowest_sites": {"cell 1": {"from_its_crystal_eV": -0.6, "charge_correction_in_that_eV": 1.52, "film's_bonds_changed": "none", "neighbours_Å": "O 2.03, O 2.12, O 2.23, O 2.25, O 2.38, O 2.46, O 2.67", "guest's_Bader_charge_e": 1.8, "cell's_moment_μB": 0, "atoms_within_3.6_Å_of_the_guest_xyz": "O -1.10 -0.59 -1.59; O 1.39 0.67 1.45; O -0.95 2.00 0.25; O 0.82 0.97 -1.86; O 2.18 -0.92 -0.25; O -2.08 0.10 1.31; O -0.52 -2.60 0.28; Si -0.23 0.16 -2.83; Si 2.60 -0.50 1.29; Si -1.79 1.70 1.64; O -0.65 1.66 2.80; Si 0.97 1.76 2.70; Si 1.91 2.24 -1.72; Si -2.75 -1.02 -1.74; Si -0.38 3.39 -0.46; O 1.22 3.18 -0.59; O 1.20 -2.84 -1.69"}, "cell 2": {"from_its_crystal_eV": -0.54, "charge_correction_in_that_eV": 1.51, "film's_bonds_changed": "none", "neighbours_Å": "O 2.00, O 2.02, O 2.03, O 2.08, O 2.34", "guest's_Bader_charge_e": 1.78, "cell's_moment_μB": 0, "atoms_within_3.6_Å_of_the_guest_xyz": "O 0.43 -1.45 -1.32; O -1.30 1.40 0.64; O -0.54 -0.55 1.88; O 1.85 0.95 0.10; O -1.97 -0.96 -0.81; Si -1.55 0.74 2.15; Si -1.08 -2.16 -1.48; Si 1.73 2.55 0.70; Si 1.59 -1.20 -2.51; Si -0.01 -1.83 2.77; Si 3.29 0.23 -0.46; O 0.75 2.44 -2.17; Si -2.48 2.31 -0.12; O -1.27 1.09 -2.95; O 0.24 -2.95 1.65; O 0.45 3.37 0.18; O 2.89 -0.75 -1.67; O 1.10 0.07 -3.34"}}}}, "doubts": ["Some of these results are doubtful; see the notes after them."], "notes_on_the_results": {"doubts": ["At charge +1 in cell 1, in PBEsol, an electron lies in the film, away from the guest.", "At charge +1 in cell 1, in r²SCAN, r²SCAN+rVV10, HSE06 and DD-PBE0, much of the spin lies in the film, away from the guest."]}, "run_times": ["the guest's starting places, by geometry alone, 2 runs: 34 to 36 s each on 4 vCPUs (Intel Xeon).", "relaxations with a learned potential, and not DFT, 12 runs (121 atoms): 7 to 28 s each on one shared H100.", "relaxations at each charge, in r²SCAN at the searches' cutoff, in our DFT code, 2 runs (121 atoms): 1,050 to 1,657 s each on 8 vCPUs (Intel Xeon).", "single points in r²SCAN, then r²SCAN+rVV10, then PBEsol, with the search for lower states, in our DFT code, 8 runs (120 to 121 atoms): 51 to 332 s each on 8 vCPUs (AMD EPYC, Intel Xeon).", "single points in HSE06, then DD-PBE0, with the search for lower states, in our DFT code, 2 runs (120 atoms): 13 to 21 s each on one H200.", "single points in HSE06, then DD-PBE0, with the search for lower states, in our DFT code, 6 runs (121 atoms): 14 to 27 s each on one H100.", "relaxations of the film with the guest taken out, in r²SCAN at the searches' cutoff, in our DFT code, 2 runs (120 atoms): 323 to 462 s each on 4 vCPUs (Intel Xeon).", "the free atom in r²SCAN, in our DFT code (1 atoms): 39 s on 8 vCPUs (AMD EPYC).", "the free atom in r²SCAN+rVV10, in our DFT code (1 atoms): 51 s on 8 vCPUs (AMD EPYC).", "the free atom in PBEsol, in our DFT code (1 atoms): 7 s on 8 vCPUs (AMD EPYC).", "the free atom in HSE06, in our DFT code (1 atoms): 27 s on 8 vCPUs (AMD EPYC).", "the free atom in DD-PBE0, in our DFT code (1 atoms): 38 s on 8 vCPUs (Intel Xeon).", "the guest's own crystal, relaxed in r²SCAN, in our DFT code (2 atoms): 18 s on 8 vCPUs (AMD EPYC).", "the guest's own crystal, relaxed in r²SCAN+rVV10, in our DFT code (2 atoms): 13 s on 8 vCPUs (AMD EPYC).", "the guest's own crystal, relaxed in PBEsol, in our DFT code (2 atoms): 9 s on 8 vCPUs (AMD EPYC)."]}